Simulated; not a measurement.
{"formula": "CoB", "space_group": "Pnma", "property": "dilute substitutional solute", "of": {"solute": "S"}, "method": {"name": "r²SCAN supercell, relaxed in a fixed cell and corrected for its strain", "program": "dft", "known_error": "In pure non-magnetic metals, plain r²SCAN missed 22 measured heats of solution by 0.13 eV on average and up to 0.5, 32 changes of volume by 0.6 Å³ and up to 3.8, with transition metals' the worst, and 18 bindings with a vacancy by 0.07 eV and up to 0.2, and all three heats at saturation were 0.3 to 0.7 eV too high; no compound was checked."}, "notes": ["One atom of S took the place of one of B or Co in a supercell of 96 atoms that repeats every 9.3 Å, and the atoms were relaxed in the fixed cell. Each of two unlike sites was calculated."], "caution": "Some of these results are doubtful; see the notes after them.", "values": {"replaces": "B", "heat_of_solution_from_its_element_eV": 2.53, "chemical_potential_of_the_replaced_atom_for_that_heat_from_its_element_eV": -0.57, "heat_of_solution_at_saturation_eV": 3.55, "change_of_volume_Å3_per_solute_atom": 6.7}, "structure": {"cell": {"a": 5.114, "b": 3.044, "c": 3.881}, "sites": [["Co", "4c", 0.1771, 0.25, 0.1275], ["B", "4c", 0.0323, 0.25, 0.6251]], "relaxed_in": "r²SCAN", "starting_structure": "a measured one from the Crystallography Open Database"}, "ground_state": {"method": "r²SCAN", "program": "dft", "energy_above_hull_meV_per_atom": 0, "magnetic_order": "none"}, "notes_on_the_results": {"notes": ["Its heat of solution on B is 2.53 eV, counted from orthorhombic S₈ (space group Fddd). That is for the growth of the host that favours the solute most, with a chemical potential, counted from the element at 0 K, of −0.57 eV for B, in equilibrium with elemental Co. The heat would be 5.39 eV on Co, in the growth that favours each. So those differences needn't be site preferences. The S prefers the site of B to that of Co by 3.44 eV where the host is grown poorest in B, and the site of B to that of Co by 2.29 eV where it is poorest in Co. At saturation the heat on B is 3.55 eV, with chemical potentials, counted from the elements at 0 K, of −1.02 eV for S and −0.57 eV for B, in equilibrium with solid CoS from our own calculations. That heat depends on how stable solid CoS really is, for which only a predicted structure was used. The higher the heat at saturation, the less dissolves.", "With the S on B, relaxing moves the nearest atoms: 2 B by 0.17 Å outwards; 7 Co by 0.04 Å outwards on average. The S ends 0.06 Å off the site, and as nearest neighbours has 2 B at 2.03 Å and 7 Co at 2.07 to 2.16 Å. By the cell's stress and the host's bulk modulus, each atom of S would swell the crystal by 6.7 Å³, or 89% of a mean atom's volume. For the fixed cell's strain, 0.04 eV has been taken off its energy there. For a large misfit, larger cells changed the heats by up to 0.2 eV in our three tests, and may change them by more. This state has no moments, and no run started with one on the solute.", "On Co the S would change the volume by +6.8 Å³, ends 0.55 Å off the site, and has 4 B at 1.97 to 2.19 Å and 3 Co at 2.22 to 2.27 Å.", "No site between the atoms was calculated. Each cell was relaxed again after the S had been pushed 0.3 Å off its place, so that no symmetry could hold it. That gained no more than 0.02 eV. A lower form may still have been missed. Zero-point motion and the entropy of vibrations are left out.", "Only the neutral solute was calculated. The host's bands only touch or overlap slightly, so the real crystal may have a gap, and a charged solute may then cost less.", "The remaining notes are on the crystal's structure and ground state.", "The ground state's bands, in r²SCAN, touch or overlap only slightly, and that functional can close a real gap."]}, "run_times": {"this_property": ["Choice of a supercell: 2 s on 16 vCPUs (AMD EPYC).", "r²SCAN single point (8 atoms, 2,304 k-points): 17 s on 4 vCPUs (AMD EPYC).", "r²SCAN single point, 2 runs (8 atoms, 2,304 k-points): 17 to 21 s each on 4 vCPUs (AMD EPYC).", "r²SCAN single point, 4 runs (96 atoms): from 2.2 min to 5.2 min (both of those: 3×3×3 k-mesh, spin-polarised) on 16 vCPUs (AMD EPYC), summing to 15 min.", "r²SCAN relaxation in a fixed cell, 6 runs (96 atoms, 3×3×3 k-mesh): from 54 s (5 steps) to 2.2 min (11 steps) on 16 vCPUs (AMD EPYC), summing to 9.5 min.", "Together these used 6.6 vCPU-hours.", "Its runs, timed or not, include those on the perfect crystal, but not any shared ones behind its elements' energies and its competing phases."]}}